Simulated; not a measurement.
{"formula": "AgPd(IO3)3", "space_group": "P-1", "property": "an insulator's band gap by Slater's half-occupation idea, a semilocal stand-in for GW", "method": {"name": "the DFT-1/2 method, starting from the crystal as relaxed in r²SCAN", "program": "VASP 6.6.1; Quantum ESPRESSO 7.5 for the free atoms' tabulated potentials", "run_in": "PBEsol-1/2", "in_general": "Ferreira, Marques and Teles's method (2008) adds to PBEsol the change in an atom's potential on losing half an electron, cut off to give the widest gap. It is self-consistent, without spin–orbit coupling. Against Tran and Blaha's measured gaps (2017), ours average 0.3 eV too wide for 32 semiconductors (at worst 1.0), and too narrow for five wide-gap oxides (0.5), seven wide-gap halides (1.0), and copper(I) oxide and halides (0.9). Quantum ESPRESSO's atomic code gives that change in the potential, and VASP the levels. Our own scripts trim the change, add it to the PAW data, choose the shells and radii, and find the band edges.", "caveats": ["Its base functional and its rule for d shells were kept here partly because the alternatives overshot measured gaps further, and this crystal may have been among those compared."]}, "caution": "Some of these results are doubtful; see the notes after them.", "values": {"band_gap_in_PBEsol-1/2_in_eV": 1.82, "excess_of_the_least_direct_gap_over_the_band_gap_in_PBEsol-1/2_in_eV": 0}, "structure": {"cell": {"a": 7.385, "b": 8.078, "c": 8.519, "alpha": 63.18, "beta": 76.7, "gamma": 82.74}, "sites": [["Ag", "2i", 0.3085, 0.164, 0.1635], ["Pd", "1a", 0, 0, 0], ["Pd", "1b", 0, 0, 0.5], ["I", "2i", 0.2588, 0.6448, 0.7632], ["I", "2i", 0.2815, 0.2054, 0.5992], ["I", "2i", 0.3045, 0.7114, 0.2145], ["O", "2i", 0.0817, 0.2222, 0.7703], ["O", "2i", 0.107, 0.861, 0.7236], ["O", "2i", 0.137, 0.2272, 0.438], ["O", "2i", 0.2198, 0.56, 0.0018], ["O", "2i", 0.2724, 0.9329, 0.014], ["O", "2i", 0.3253, 0.4466, 0.5065], ["O", "2i", 0.3319, 0.828, 0.3469], ["O", "2i", 0.4512, 0.3282, 0.8649], ["O", "2i", 0.4781, 0.764, 0.6874]], "relaxed_in": "r²SCAN", "starting_structure": "a measured one from the Crystallography Open Database"}, "notes_on_the_results": {"notes": ["Band gap in PBEsol-1/2, by VASP, on the structure that r²SCAN gave: 1.82 eV, direct, at the zone-boundary point k = (0.5, 0, 0.5). Here k is in the reciprocal axes of the conventional cell.", "In plain PBEsol, the valence top's projection on the atoms' orbitals is 59% Pd d, 22% O p and 14% Ag d. Ag 4d held at least a quarter of the top at a later stage, once another shell had been corrected. Half an electron was taken from each of Pd 4d and Ag 4d.", "The radii were scanned on a coarser k-mesh, where plain PBEsol gives a gap of 1.54 eV. Each shell was scanned with the other kept shells corrected. With Pd 4d's potential cut off at 1.53, 1.79 and 2.09 Å, the gap is 1.80, 1.80 and 1.68 eV, against 1.56 without it, so 1.66 Å was taken, at the peak of a curve through those. With Ag 4d's potential cut off at 1.29, 1.51 and 1.77 Å, the gap is 1.82, 1.83 and 1.83 eV, against 1.40 without it, so 1.59 Å was taken, at the peak of a curve through those. With O 2p's potential cut off at 0.48, 0.57 and 0.66 Å, the gap is 1.77, 1.76 and 1.75 eV, against 1.83 without it, so it was left out.", "With the correction, the projection is 58% O p and 36% Pd d at the valence top, and 49% Pd d and 39% O p at the conduction bottom. Both edges have much O p in them. The correction lowers all of a shell's orbitals alike, so the method is unreliable for such a gap.", "Band gap in r²SCAN itself, by our DFT code in the ground state: 1.87 eV, indirect, from the zone-boundary point k = (0, 0.5, 0) to the zone-boundary point k = (0.5, 0, 0.5)."], "on_the_method": {"caveats": ["With the correction, the projection is 58% O p and 36% Pd d at the valence top, and 49% Pd d and 39% O p at the conduction bottom. Both edges have much O p in them. The correction lowers all of a shell's orbitals alike, so the method is unreliable for such a gap."]}}, "run_times": {"this_calculation": ["VASP, PBEsol-1/2 ground state and band-edge search, with the coarser runs that choose the correction (28 atoms, 3×3×3 k-mesh): 1.9 h on 16 vCPUs (AMD EPYC)."]}}